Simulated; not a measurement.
{"formula": "LaNiPN", "space_group": "P4/nmm", "property": "plasma frequency and Fermi velocity", "method": {"name": "r²SCAN", "program": "The DFT code and BoltzTraP2 26.3.1", "known_error": "In our tests on 28 metals, its plasma frequencies missed the measured ones by 13% in the median and were mostly too high, most of all in the magnets Fe and FeSn, at 1.7 and 2.6 times the measured."}, "notes": ["BoltzTraP2 interpolated the bands from 405 irreducible k-points. The sums over the Fermi surface are at 300 K, without spin–orbit coupling. The plasma frequency is Drude's, unscreened. All electrons are taken to have one mean free path λ, which isn't calculated. Correlations that make electrons heavier are left out."], "values": {"plasma_frequency_eV": 3.51, "rms_fermi_velocity_1e5_m_per_s": 4.48, "resistivity_times_mean_free_path_1e-16_ohm_m2": 18.7, "lowest_plasma_frequency_eV": 2.49, "highest_plasma_frequency_eV": 3.92, "resistivity_times_mean_free_path_along_best_axis_1e-16_ohm_m2": 15.6, "resistivity_times_mean_free_path_along_worst_axis_1e-16_ohm_m2": 31.0}, "structure": {"origin_choice": 2, "cell": {"a": 3.818, "c": 8.053}, "sites": [["La", "2c", 0.25, 0.25, 0.3298], ["Ni", "2a", 0.75, 0.25, 0], ["P", "2c", 0.25, 0.25, 0.8542], ["N", "2c", 0.25, 0.25, 0.6406]], "relaxed_in": "r²SCAN", "starting_structure": "a calculated one from the Alexandria database"}, "ground_state": {"method": "r²SCAN", "program": "dft", "energy_above_hull_meV_per_atom": 0, "magnetic_order": "none"}, "notes_on_the_results": {"notes": ["The plasma frequency is 3.92 eV in the ab plane and 2.49 along c, with a root mean square of 3.51. On their own k-mesh, these sums have 0.34 states per eV and atom at the Fermi level.", "The resistivity times λ is 15.6 × 10⁻¹⁶ Ω m² in the ab plane and 31.0 along c, with a harmonic mean of 18.7."]}, "run_times": {"this_property": ["r²SCAN single point with band energies, 2 runs (8 atoms, 384 k-points): 14 s (bands at 72 k-points) and 20 s (bands at 175 k-points) on 4 vCPUs (AMD EPYC).", "r²SCAN single point with band energies, 3 runs (8 atoms, 384 k-points): from 9 s (bands at 405 k-points) to 16 s (bands at 320 k-points) on 16 vCPUs, summing to 36 s.", "BoltzTraP2, band interpolation and Boltzmann transport, 3 runs (8 atoms, 4 bands): from 4 s (72 irreducible k-points) to 5 s (405 irreducible k-points) on 4 vCPUs (AMD EPYC), summing to 13 s.", "Together these used 13 vCPU-minutes."]}}